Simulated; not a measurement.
{"material": "amorphous Ga₀.₈La₀.₂O₁.₅ on 4H-SiC", "family": "amorphous insulators on GaN and silicon carbide", "design": {"channel": "4H-SiC", "host": "Ga", "guest": "La", "share": 0.2, "nitrogen": 0}, "what": "one periodic stack of amorphous Ga₀.₈La₀.₂O₁.₅ and 4H-SiC(0001), with two interfaces", "formula": "Ga35La9C120H24O78Si120", "method": "Quenched from the melt with the learned potential PET-MAD, and partly relaxed in r²SCAN with the channel's inner planes held. The barriers use this stack's line-up, HSE06 edges for the channel, and dielectric-dependent PBE0 edges for the vibrating glass. The channel is two mirrored halves, whose backs are capped with hydrogen and face each other across a gap.", "check_against_measurements": {"summary": "Barriers for holes were compared with 18 photoemission values from three groups, mostly of simple oxides on GaN. A change of insulator within one group's values was 0.63 eV off, against 1.03 eV for predicting no change, but among the metal oxides alone it was hardly better than predicting no change. Barriers for electrons failed the same check (1.6 eV off, no better than no change), and oxynitrides, the interface's own dipole and the other properties are unchecked.", "properties": {"barrier for holes": {"bar": "missed, with an error in a change of 0.63 eV, where 0.5 was allowed and predicting no change gives 1.03", "least_change_taken_as_resolved": "0.65 eV"}}, "failed": {"barrier for electrons": "an error in a change of 1.63 eV, against a bar of 0.50 and 1.60 for predicting no change"}}, "known_limit": "Against 12 measured cases on GaN and SiC, ten of this method's conduction edges were within about 0.8 eV, as often high as low. MgO's was about 3 eV too low, and that of an oxide of Al and Ti 1.5 eV too high. So a change in the barrier for electrons between insulators was no better than predicting none.", "caveats": ["By our own rule, a cell is partly crystallised if its cations' strongest Bragg peak is over half a perfect crystal's. Glassy ones have 0.15 to 0.4 of it, and some lie between.", "The hybrid's gaps of these glasses can miss those of real films by about 2 eV either way. Silica's is 9.9 eV against a measured 8.9 (Afanas'ev and Stesmans, 2000), and MgO's barriers on GaN are 2.3 eV for holes and 0.1 for electrons, against a measured 1.2 and 2.8 (Supardan and colleagues, 2019)."], "quench_ps": 14.1, "partly_crystallised": false, "strongest_bragg_peak_of_the_cations": 0.248, "barriers_ev": {"electrons": -0.441, "holes": 2.36}, "r2scan_gap_at_one_k_point_ev": 2.387, "largest_force_left_ev_angstrom": 0.048, "structure_from_learned_potential": {"lattice_angstrom": [[9.228, 5.328, 0.0], [-9.228, 5.328, 0.0], [0.0, 0.0, 45.148]], "sites_fractional": [["Si", 0.9969, 0.4964, 0.6068], ["Si", 0.1645, 0.8323, 0.608], ["Si", 0.0004, 0.9987, 0.6077], ["Si", 0.1702, 0.3313, 0.6054], ["Si", 0.3317, 0.664, 0.6041], ["Si", 0.3346, 0.1644, 0.608], ["Si", 0.5027, 0.4984, 0.6067], ["Si", 0.6626, 0.8285, 0.6082], ["Si", 0.4965, 0.9911, 0.6077], ["Si", 0.6652, 0.3275, 0.6072], ["Si", 0.8333, 0.6662, 0.608], ["Si", 0.8391, 0.1657, 0.6073], ["C", 0.1637, 0.6656, 0.5932], ["C", 0.3332, 0.9975, 0.5939], ["C", 0.1675, 0.1631, 0.5933], ["C", 0.3353, 0.4983, 0.5921], ["C", 0.4995, 0.8303, 0.5923], ["C", 0.4997, 0.3298, 0.5933], ["C", 0.6674, 0.6658, 0.5934], ["C", 0.8328, 0.9964, 0.5942], ["C", 0.6669, 0.1604, 0.5943], ["C", 0.8306, 0.4973, 0.5935], ["C", 0.0002, 0.8328, 0.5935], ["C", 0.0023, 0.3323, 0.5926], ["Si", 0.1656, 0.6668, 0.5513], ["Si", 0.3333, 0.9996, 0.5517], ["Si", 0.1668, 0.1656, 0.5513], ["Si", 0.3338, 0.4997, 0.5507], ["Si", 0.5004, 0.8333, 0.5509], ["Si", 0.4999, 0.3326, 0.5515], ["Si", 0.6669, 0.6667, 0.5516], ["Si", 0.8331, 0.9991, 0.5518], ["Si", 0.6666, 0.1653, 0.5518], ["Si", 0.8325, 0.4996, 0.5516], ["Si", 0.0, 0.8333, 0.5516], ["Si", 0.0001, 0.3332, 0.5511], ["C", 0.1667, 0.5, 0.5374], ["C", 0.3333, 0.8333, 0.5374], ["C", 0.1667, 1.0, 0.5374], ["C", 0.3333, 0.3333, 0.5374], ["C", 0.5, 0.6667, 0.5374], ["C", 0.5, 0.1667, 0.5374], ["C", 0.6667, 0.5, 0.5374], ["C", 0.8333, 0.8333, 0.5374], ["C", 0.6667, 1.0, 0.5374], ["C", 0.8333, 0.3333, 0.5374], ["C", 0.0, 0.6667, 0.5374], ["C", 0.0, 0.1667, 0.5374], ["Si", 0.1667, 0.5, 0.4955], ["Si", 0.3333, 0.8333, 0.4955], ["Si", 0.1667, 1.0, 0.4955], ["Si", 0.3333, 0.3333, 0.4955], ["Si", 0.5, 0.6667, 0.4955], ["Si", 0.5, 0.1667, 0.4955], ["Si", 0.6667, 0.5, 0.4955], ["Si", 0.8333, 0.8333, 0.4955], ["Si", 0.6667, 1.0, 0.4955], ["Si", 0.8333, 0.3333, 0.4955], ["Si", 0.0, 0.6667, 0.4955], ["Si", 0.0, 0.1667, 0.4955], ["C", 0.1667, 0.6667, 0.4815], ["C", 0.3333, 0.0, 0.4815], ["C", 0.1667, 0.1667, 0.4815], ["C", 0.3333, 0.5, 0.4815], ["C", 0.5, 0.8333, 0.4815], ["C", 0.5, 0.3333, 0.4815], ["C", 0.6667, 0.6667, 0.4815], ["C", 0.8333, 0.0, 0.4815], ["C", 0.6667, 0.1667, 0.4815], ["C", 0.8333, 0.5, 0.4815], ["C", 0.0, 0.8333, 0.4815], ["C", 0.0, 0.3333, 0.4815], ["Si", 0.1667, 0.6667, 0.4397], ["Si", 0.3333, 0.0, 0.4397], ["Si", 0.1667, 0.1667, 0.4397], ["Si", 0.3333, 0.5, 0.4397], ["Si", 0.5, 0.8333, 0.4397], ["Si", 0.5, 0.3333, 0.4397], ["Si", 0.6667, 0.6667, 0.4397], ["Si", 0.8333, 0.0, 0.4397], ["Si", 0.6667, 0.1667, 0.4397], ["Si", 0.8333, 0.5, 0.4397], ["Si", 0.0, 0.8333, 0.4397], ["Si", 0.0, 0.3333, 0.4397], ["C", 1.0, 0.5, 0.4259], ["C", 0.1667, 0.8333, 0.4259], ["C", 0.0, 0.0, 0.4259], ["C", 0.1667, 0.3333, 0.4259], ["C", 0.3333, 0.6667, 0.4259], ["C", 0.3333, 0.1667, 0.4259], ["C", 0.5, 0.5, 0.4259], ["C", 0.6667, 0.8333, 0.4259], ["C", 0.5, 1.0, 0.4259], ["C", 0.6667, 0.3333, 0.4259], ["C", 0.8333, 0.6667, 0.4259], ["C", 0.8333, 0.1667, 0.4259], ["Si", 1.0, 0.5, 0.3839], ["Si", 0.1667, 0.8333, 0.3839], ["Si", 0.0, 0.0, 0.3839], ["Si", 0.1667, 0.3333, 0.3839], ["Si", 0.3333, 0.6667, 0.3839], ["Si", 0.3333, 0.1667, 0.3839], ["Si", 0.5, 0.5, 0.3839], ["Si", 0.6667, 0.8333, 0.3839], ["Si", 0.5, 1.0, 0.3839], ["Si", 0.6667, 0.3333, 0.3839], ["Si", 0.8333, 0.6667, 0.3839], ["Si", 0.8333, 0.1667, 0.3839], ["C", 0.1667, 0.6667, 0.3699], ["C", 0.3333, 0.0, 0.3699], ["C", 0.1667, 0.1667, 0.3699], ["C", 0.3333, 0.5, 0.3699], ["C", 0.5, 0.8333, 0.3699], ["C", 0.5, 0.3333, 0.3699], ["C", 0.6667, 0.6667, 0.3699], ["C", 0.8333, 0.0, 0.3699], ["C", 0.6667, 0.1667, 0.3699], ["C", 0.8333, 0.5, 0.3699], ["C", 0.0, 0.8333, 0.3699], ["C", 0.0, 0.3333, 0.3699], ["H", 0.1667, 0.6667, 0.3462], ["H", 0.3333, 0.0, 0.3462], ["H", 0.1667, 0.1667, 0.3462], ["H", 0.3333, 0.5, 0.3462], ["H", 0.5, 0.8333, 0.3462], ["H", 0.5, 0.3333, 0.3462], ["H", 0.6667, 0.6667, 0.3462], ["H", 0.8333, 0.0, 0.3462], ["H", 0.6667, 0.1667, 0.3462], ["H", 0.8333, 0.5, 0.3462], ["H", 0.0, 0.8333, 0.3462], ["H", 0.0, 0.3333, 0.3462], ["Si", 0.9984, 0.5004, 0.0013], ["Si", 0.1639, 0.8355, 0.0008], ["Si", 0.9983, 0.005, 0.999], ["Si", 0.1653, 0.3379, 0.0011], ["Si", 0.3335, 0.6718, 0.9999], ["Si", 0.3314, 0.172, 0.9991], ["Si", 0.4944, 0.5041, 0.9996], ["Si", 0.6646, 0.8381, 0.9979], ["Si", 0.5003, 0.0041, 0.0004], ["Si", 0.664, 0.3336, 0.9998], ["Si", 0.8286, 0.6656, 0.999], ["Si", 0.8321, 0.1701, 0.9998], ["C", 0.1656, 0.669, 0.0139], ["C", 0.3316, 0.0035, 0.013], ["C", 0.1651, 0.1702, 0.0139], ["C", 0.3305, 0.5042, 0.0143], ["C", 0.4991, 0.8364, 0.0137], ["C", 0.4988, 0.3377, 0.0133], ["C", 0.6646, 0.67, 0.0124], ["C", 0.831, 0.0023, 0.0131], ["C", 0.6662, 0.1693, 0.0142], ["C", 0.8314, 0.5013, 0.0137], ["C", 0.996, 0.8349, 0.013], ["C", 0.9982, 0.3348, 0.0143], ["Si", 0.1668, 0.6671, 0.0559], ["Si", 0.333, 0.0007, 0.0555], ["Si", 0.1664, 0.1671, 0.0557], ["Si", 0.333, 0.5008, 0.056], ["Si", 0.5002, 0.8338, 0.0556], ["Si", 0.4998, 0.3341, 0.0554], ["Si", 0.6666, 0.6675, 0.0551], ["Si", 0.8327, 0.0001, 0.0553], ["Si", 0.6667, 0.167, 0.0559], ["Si", 0.8328, 0.5002, 0.0557], ["Si", 0.9989, 0.8336, 0.0554], ["Si", 0.9995, 0.3332, 0.0561], ["C", 0.1667, 0.5, 0.0696], ["C", 0.3333, 0.8333, 0.0696], ["C", 0.1667, 1.0, 0.0696], ["C", 0.3333, 0.3333, 0.0696], ["C", 0.5, 0.6667, 0.0696], ["C", 0.5, 0.1667, 0.0696], ["C", 0.6667, 0.5, 0.0696], ["C", 0.8333, 0.8333, 0.0696], ["C", 0.6667, 1.0, 0.0696], ["C", 0.8333, 0.3333, 0.0696], ["C", 0.0, 0.6667, 0.0696], ["C", 0.0, 0.1667, 0.0696], ["Si", 0.1667, 0.5, 0.1115], ["Si", 0.3333, 0.8333, 0.1115], ["Si", 0.1667, 1.0, 0.1115], ["Si", 0.3333, 0.3333, 0.1115], ["Si", 0.5, 0.6667, 0.1115], ["Si", 0.5, 0.1667, 0.1115], ["Si", 0.6667, 0.5, 0.1115], ["Si", 0.8333, 0.8333, 0.1115], ["Si", 0.6667, 1.0, 0.1115], ["Si", 0.8333, 0.3333, 0.1115], ["Si", 0.0, 0.6667, 0.1115], ["Si", 0.0, 0.1667, 0.1115], ["C", 0.1667, 0.6667, 0.1255], ["C", 0.3333, 0.0, 0.1255], ["C", 0.1667, 0.1667, 0.1255], ["C", 0.3333, 0.5, 0.1255], ["C", 0.5, 0.8333, 0.1255], ["C", 0.5, 0.3333, 0.1255], ["C", 0.6667, 0.6667, 0.1255], ["C", 0.8333, 0.0, 0.1255], ["C", 0.6667, 0.1667, 0.1255], ["C", 0.8333, 0.5, 0.1255], ["C", 0.0, 0.8333, 0.1255], ["C", 0.0, 0.3333, 0.1255], ["Si", 0.1667, 0.6667, 0.1673], ["Si", 0.3333, 0.0, 0.1673], ["Si", 0.1667, 0.1667, 0.1673], ["Si", 0.3333, 0.5, 0.1673], ["Si", 0.5, 0.8333, 0.1673], ["Si", 0.5, 0.3333, 0.1673], ["Si", 0.6667, 0.6667, 0.1673], ["Si", 0.8333, 0.0, 0.1673], ["Si", 0.6667, 0.1667, 0.1673], ["Si", 0.8333, 0.5, 0.1673], ["Si", 0.0, 0.8333, 0.1673], ["Si", 0.0, 0.3333, 0.1673], ["C", 1.0, 0.5, 0.1811], ["C", 0.1667, 0.8333, 0.1811], ["C", 0.0, 0.0, 0.1811], ["C", 0.1667, 0.3333, 0.1811], ["C", 0.3333, 0.6667, 0.1811], ["C", 0.3333, 0.1667, 0.1811], ["C", 0.5, 0.5, 0.1811], ["C", 0.6667, 0.8333, 0.1811], ["C", 0.5, 1.0, 0.1811], ["C", 0.6667, 0.3333, 0.1811], ["C", 0.8333, 0.6667, 0.1811], ["C", 0.8333, 0.1667, 0.1811], ["Si", 1.0, 0.5, 0.2231], ["Si", 0.1667, 0.8333, 0.2231], ["Si", 0.0, 0.0, 0.2231], ["Si", 0.1667, 0.3333, 0.2231], ["Si", 0.3333, 0.6667, 0.2231], ["Si", 0.3333, 0.1667, 0.2231], ["Si", 0.5, 0.5, 0.2231], ["Si", 0.6667, 0.8333, 0.2231], ["Si", 0.5, 1.0, 0.2231], ["Si", 0.6667, 0.3333, 0.2231], ["Si", 0.8333, 0.6667, 0.2231], ["Si", 0.8333, 0.1667, 0.2231], ["C", 0.1667, 0.6667, 0.237], ["C", 0.3333, 0.0, 0.237], ["C", 0.1667, 0.1667, 0.237], ["C", 0.3333, 0.5, 0.237], ["C", 0.5, 0.8333, 0.237], ["C", 0.5, 0.3333, 0.237], ["C", 0.6667, 0.6667, 0.237], ["C", 0.8333, 0.0, 0.237], ["C", 0.6667, 0.1667, 0.237], ["C", 0.8333, 0.5, 0.237], ["C", 0.0, 0.8333, 0.237], ["C", 0.0, 0.3333, 0.237], ["H", 0.1667, 0.6667, 0.2607], ["H", 0.3333, 0.0, 0.2607], ["H", 0.1667, 0.1667, 0.2607], ["H", 0.3333, 0.5, 0.2607], ["H", 0.5, 0.8333, 0.2607], ["H", 0.5, 0.3333, 0.2607], ["H", 0.6667, 0.6667, 0.2607], ["H", 0.8333, 0.0, 0.2607], ["H", 0.6667, 0.1667, 0.2607], ["H", 0.8333, 0.5, 0.2607], ["H", 0.0, 0.8333, 0.2607], ["H", 0.0, 0.3333, 0.2607], ["O", 0.866, 0.1775, 0.6437], ["La", 0.1858, 0.1984, 0.8718], ["O", 0.3224, 0.446, 0.7424], ["Ga", 0.9822, 0.8183, 0.6671], ["O", 0.1534, 0.4926, 0.9162], ["O", 0.6438, 0.0133, 0.9164], ["La", 0.0938, 0.9154, 0.7399], ["Ga", 0.1709, 0.1809, 0.9418], ["O", 0.5219, 0.0948, 0.6951], ["Ga", 0.49, 0.7955, 0.6677], ["La", 0.0947, 0.8036, 0.8571], ["O", 0.6596, 0.8479, 0.9616], ["Ga", 0.3249, 0.5175, 0.9374], ["Ga", 0.5355, 0.5242, 0.6813], ["O", 0.3435, 0.6788, 0.963], ["O", 0.857, 0.3489, 0.8084], ["O", 0.0215, 0.1917, 0.9161], ["Ga", 0.4959, 0.8514, 0.9395], ["La", 0.4466, 0.3315, 0.7655], ["Ga", 0.4087, 0.1151, 0.8283], ["O", 0.3406, 0.1567, 0.6446], ["O", 0.8734, 0.6786, 0.7534], ["O", 0.5587, 0.2159, 0.9094], ["Ga", 0.2765, 0.5606, 0.829], ["O", 0.9807, 0.9508, 0.8634], ["Ga", 0.6928, 0.9302, 0.7779], ["O", 0.738, 0.0797, 0.8067], ["O", 0.7325, 0.3886, 0.7542], ["O", 0.6462, 0.8249, 0.6442], ["La", 0.8308, 0.9601, 0.9164], ["O", 0.3173, 0.7868, 0.6913], ["Ga", 0.8928, 0.3394, 0.6696], ["O", 0.3074, 0.0608, 0.867], ["Ga", 0.2484, 0.493, 0.6627], ["O", 0.8261, 0.6498, 0.9621], ["O", 0.8401, 0.6794, 0.6437], ["O", 0.0176, 0.125, 0.8126], ["O", 0.2194, 0.008, 0.6935], ["O", 0.9864, 0.5494, 0.8611], ["O", 0.2333, 0.8231, 0.7563], ["O", 0.4376, 0.5652, 0.8452], ["O", 0.4582, 0.3293, 0.6945], ["O", 0.1247, 0.2182, 0.6964], ["O", 0.6163, 0.5162, 0.7995], ["O", 0.4733, 0.6809, 0.9146], ["La", 0.7621, 0.3448, 0.8687], ["Ga", 0.6997, 0.2209, 0.7803], ["Ga", 0.45, 0.0482, 0.8892], ["O", 0.8498, 0.1757, 0.6969], ["La", 0.99, 0.5499, 0.7776], ["O", 0.4761, 0.5081, 0.9637], ["Ga", 0.1278, 0.6399, 0.6999], ["O", 0.837, 0.1858, 0.9632], ["Ga", 0.334, 0.9551, 0.6717], ["O", 0.3243, 0.1791, 0.9631], ["O", 0.9945, 0.4903, 0.6426], ["O", 0.1244, 0.3906, 0.8458], ["O", 0.3217, 0.3557, 0.9154], ["O", 0.9486, 0.7747, 0.8101], ["O", 0.3297, 0.6615, 0.6406], ["O", 0.6678, 0.3118, 0.6429], ["Ga", 0.9921, 0.3344, 0.9366], ["Ga", 0.6744, 0.1812, 0.9389], ["O", 0.673, 0.0746, 0.7528], ["O", 0.0047, 0.0009, 0.6449], ["Ga", 0.9435, 0.0895, 0.676], ["O", 0.9065, 0.9087, 0.6955], ["O", 0.2906, 0.6828, 0.8623], ["O", 0.5005, 0.4923, 0.6424], ["O", 0.2036, 0.1422, 0.7626], ["Ga", 0.3264, 0.841, 0.7911], ["O", 0.3782, 0.2789, 0.8278], ["Ga", 0.5916, 0.2766, 0.6798], ["O", 0.411, 0.595, 0.6878], ["Ga", 0.7599, 0.6951, 0.7854], ["O", 0.6101, 0.8718, 0.7043], ["O", 0.6265, 0.466, 0.8709], ["O", 0.1583, 0.0422, 0.9142], ["La", 0.5646, 0.4248, 0.9256], ["O", 0.6397, 0.7363, 0.7551], ["O", 0.2726, 0.9245, 0.8186], ["Ga", 0.0338, 0.1422, 0.7706], ["O", 0.5106, 0.0096, 0.9641], ["O", 0.7377, 0.8321, 0.8085], ["O", 0.7805, 0.3955, 0.6942], ["O", 0.6582, 0.3227, 0.9636], ["O", 0.0037, 0.0205, 0.963], ["Ga", 0.1215, 0.5197, 0.8784], ["O", 0.9934, 0.6978, 0.6995], ["Ga", 0.1971, 0.9063, 0.9274], ["Ga", 0.9814, 0.642, 0.946], ["O", 0.2229, 0.6277, 0.7983], ["O", 0.8501, 0.1682, 0.8608], ["O", 0.4726, 0.9576, 0.6442], ["O", 0.6463, 0.861, 0.867], ["O", 0.6905, 0.6164, 0.7056], ["O", 0.0951, 0.4498, 0.6882], ["O", 0.1636, 0.3465, 0.9639], ["Ga", 0.6658, 0.0685, 0.7127], ["O", 0.5169, 0.1781, 0.7928], ["O", 0.016, 0.296, 0.7598], ["O", 0.8801, 0.9703, 0.7555], ["O", 0.8414, 0.3391, 0.9163], ["O", 0.1488, 0.8163, 0.9642], ["Ga", 0.1343, 0.3734, 0.7271], ["O", 0.3518, 0.89, 0.9132], ["O", 0.186, 0.3294, 0.6416], ["O", 0.1278, 0.5581, 0.7362], ["O", 0.5516, 0.0866, 0.8528], ["O", 0.4897, 0.8325, 0.7861], ["O", 0.0003, 0.4978, 0.9643], ["Ga", 0.2669, 0.1913, 0.6794], ["Ga", 0.7465, 0.813, 0.7206], ["Ga", 0.472, 0.7062, 0.8747], ["O", 0.1581, 0.8405, 0.645], ["Ga", 0.6775, 0.0153, 0.8454], ["O", 0.0388, 0.7337, 0.9109], ["Ga", 0.917, 0.9239, 0.8252], ["Ga", 0.5343, 0.4635, 0.8368], ["La", 0.3951, 0.6924, 0.7419], ["Ga", 0.9391, 0.243, 0.8247], ["Ga", 0.7997, 0.5361, 0.7221]]}, "structure_after_r2scan": {"lattice_angstrom": [[9.228, 5.328, 0.0], [-9.228, 5.328, 0.0], [0.0, 0.0, 45.148]], "sites_fractional": [["Si", 0.0004, 0.4971, 0.6075], ["Si", 0.1658, 0.8316, 0.6076], ["Si", 0.0002, 0.999, 0.6081], ["Si", 0.1643, 0.3276, 0.6051], ["Si", 0.3341, 0.6643, 0.605], ["Si", 0.3338, 0.1641, 0.6078], ["Si", 0.498, 0.4946, 0.6056], ["Si", 0.665, 0.83, 0.6078], ["Si", 0.4974, 0.9927, 0.6071], ["Si", 0.6647, 0.3305, 0.6073], ["Si", 0.8322, 0.6635, 0.608], ["Si", 0.834, 0.168, 0.6074], ["C", 0.1665, 0.6661, 0.5936], ["C", 0.3325, 0.9971, 0.5938], ["C", 0.1664, 0.162, 0.5931], ["C", 0.332, 0.4964, 0.5922], ["C", 0.5006, 0.8306, 0.5924], ["C", 0.4986, 0.3296, 0.5928], ["C", 0.666, 0.6635, 0.5937], ["C", 0.8331, 0.9985, 0.5945], ["C", 0.664, 0.1626, 0.594], ["C", 0.833, 0.4978, 0.5937], ["C", 0.9993, 0.8316, 0.5942], ["C", 0.9997, 0.3317, 0.5923], ["Si", 0.1663, 0.6667, 0.5514], ["Si", 0.3331, 0.9995, 0.5516], ["Si", 0.1665, 0.1653, 0.5513], ["Si", 0.333, 0.4993, 0.5507], ["Si", 0.5005, 0.8332, 0.551], ["Si", 0.4996, 0.3324, 0.5512], ["Si", 0.6667, 0.666, 0.5516], ["Si", 0.8334, 0.9998, 0.5519], ["Si", 0.666, 0.1658, 0.5517], ["Si", 0.8332, 0.4996, 0.5517], ["Si", 0.9999, 0.8331, 0.5517], ["Si", 0.9996, 0.333, 0.5511], ["C", 0.1667, 0.5, 0.5374], ["C", 0.3333, 0.8333, 0.5374], ["C", 0.1667, 1.0, 0.5374], ["C", 0.3333, 0.3333, 0.5374], ["C", 0.5, 0.6667, 0.5374], ["C", 0.5, 0.1667, 0.5374], ["C", 0.6667, 0.5, 0.5374], ["C", 0.8333, 0.8333, 0.5374], ["C", 0.6667, 1.0, 0.5374], ["C", 0.8333, 0.3333, 0.5374], ["C", 0.0, 0.6667, 0.5374], ["C", 0.0, 0.1667, 0.5374], ["Si", 0.1667, 0.5, 0.4955], ["Si", 0.3333, 0.8333, 0.4955], ["Si", 0.1667, 1.0, 0.4955], ["Si", 0.3333, 0.3333, 0.4955], ["Si", 0.5, 0.6667, 0.4955], ["Si", 0.5, 0.1667, 0.4955], ["Si", 0.6667, 0.5, 0.4955], ["Si", 0.8333, 0.8333, 0.4955], ["Si", 0.6667, 1.0, 0.4955], ["Si", 0.8333, 0.3333, 0.4955], ["Si", 0.0, 0.6667, 0.4955], ["Si", 0.0, 0.1667, 0.4955], ["C", 0.1667, 0.6667, 0.4815], ["C", 0.3333, 0.0, 0.4815], ["C", 0.1667, 0.1667, 0.4815], ["C", 0.3333, 0.5, 0.4815], ["C", 0.5, 0.8333, 0.4815], ["C", 0.5, 0.3333, 0.4815], ["C", 0.6667, 0.6667, 0.4815], ["C", 0.8333, 0.0, 0.4815], ["C", 0.6667, 0.1667, 0.4815], ["C", 0.8333, 0.5, 0.4815], ["C", 0.0, 0.8333, 0.4815], ["C", 0.0, 0.3333, 0.4815], ["Si", 0.1667, 0.6667, 0.4397], ["Si", 0.3333, 0.0, 0.4397], ["Si", 0.1667, 0.1667, 0.4397], ["Si", 0.3333, 0.5, 0.4397], ["Si", 0.5, 0.8333, 0.4397], ["Si", 0.5, 0.3333, 0.4397], ["Si", 0.6667, 0.6667, 0.4397], ["Si", 0.8333, 0.0, 0.4397], ["Si", 0.6667, 0.1667, 0.4397], ["Si", 0.8333, 0.5, 0.4397], ["Si", 0.0, 0.8333, 0.4397], ["Si", 0.0, 0.3333, 0.4397], ["C", 1.0, 0.5, 0.4259], ["C", 0.1667, 0.8333, 0.4259], ["C", 0.0, 0.0, 0.4259], ["C", 0.1667, 0.3333, 0.4259], ["C", 0.3333, 0.6667, 0.4259], ["C", 0.3333, 0.1667, 0.4259], ["C", 0.5, 0.5, 0.4259], ["C", 0.6667, 0.8333, 0.4259], ["C", 0.5, 1.0, 0.4259], ["C", 0.6667, 0.3333, 0.4259], ["C", 0.8333, 0.6667, 0.4259], ["C", 0.8333, 0.1667, 0.4259], ["Si", 1.0, 0.5, 0.3839], ["Si", 0.1667, 0.8333, 0.3839], ["Si", 0.0, 0.0, 0.3839], ["Si", 0.1667, 0.3333, 0.3839], ["Si", 0.3333, 0.6667, 0.3839], ["Si", 0.3333, 0.1667, 0.3839], ["Si", 0.5, 0.5, 0.3839], ["Si", 0.6667, 0.8333, 0.3839], ["Si", 0.5, 1.0, 0.3839], ["Si", 0.6667, 0.3333, 0.3839], ["Si", 0.8333, 0.6667, 0.3839], ["Si", 0.8333, 0.1667, 0.3839], ["C", 0.1667, 0.6667, 0.3699], ["C", 0.3333, 0.0, 0.3699], ["C", 0.1667, 0.1667, 0.3699], ["C", 0.3333, 0.5, 0.3699], ["C", 0.5, 0.8333, 0.3699], ["C", 0.5, 0.3333, 0.3699], ["C", 0.6667, 0.6667, 0.3699], ["C", 0.8333, 0.0, 0.3699], ["C", 0.6667, 0.1667, 0.3699], ["C", 0.8333, 0.5, 0.3699], ["C", 0.0, 0.8333, 0.3699], ["C", 0.0, 0.3333, 0.3699], ["H", 0.1667, 0.6667, 0.3462], ["H", 0.3333, 0.0, 0.3462], ["H", 0.1667, 0.1667, 0.3462], ["H", 0.3333, 0.5, 0.3462], ["H", 0.5, 0.8333, 0.3462], ["H", 0.5, 0.3333, 0.3462], ["H", 0.6667, 0.6667, 0.3462], ["H", 0.8333, 0.0, 0.3462], ["H", 0.6667, 0.1667, 0.3462], ["H", 0.8333, 0.5, 0.3462], ["H", 0.0, 0.8333, 0.3462], ["H", 0.0, 0.3333, 0.3462], ["Si", 0.0009, 0.5002, 0.0013], ["Si", 0.1664, 0.8352, 0.0008], ["Si", 0.001, 0.0044, 0.9992], ["Si", 0.1678, 0.3372, 0.0013], ["Si", 0.336, 0.671, 1.0], ["Si", 0.3337, 0.1715, 0.9995], ["Si", 0.4971, 0.5031, 0.9998], ["Si", 0.6672, 0.838, 0.9982], ["Si", 0.5025, 0.0037, 0.0004], ["Si", 0.6664, 0.3333, 0.0003], ["Si", 0.8316, 0.6654, 0.9988], ["Si", 0.8343, 0.1692, 0.0001], ["C", 0.1679, 0.6688, 0.0139], ["C", 0.3338, 0.003, 0.0131], ["C", 0.1671, 0.1697, 0.0141], ["C", 0.3328, 0.5036, 0.0143], ["C", 0.5011, 0.8361, 0.0138], ["C", 0.501, 0.3371, 0.0135], ["C", 0.6671, 0.6697, 0.0123], ["C", 0.8336, 0.002, 0.0132], ["C", 0.6681, 0.1687, 0.0144], ["C", 0.8337, 0.5011, 0.0138], ["C", 0.9984, 0.8346, 0.013], ["C", 0.0004, 0.3345, 0.0143], ["Si", 0.1671, 0.667, 0.0558], ["Si", 0.3333, 0.0005, 0.0554], ["Si", 0.1667, 0.1671, 0.0557], ["Si", 0.3333, 0.5006, 0.0559], ["Si", 0.5004, 0.8337, 0.0556], ["Si", 0.5001, 0.334, 0.0555], ["Si", 0.6671, 0.6674, 0.055], ["Si", 0.8331, 0.0, 0.0553], ["Si", 0.667, 0.1668, 0.0559], ["Si", 0.8331, 0.5002, 0.0557], ["Si", 0.9992, 0.8334, 0.0553], ["Si", 0.9998, 0.3331, 0.0561], ["C", 0.1667, 0.5, 0.0696], ["C", 0.3333, 0.8333, 0.0696], ["C", 0.1667, 1.0, 0.0696], ["C", 0.3333, 0.3333, 0.0696], ["C", 0.5, 0.6667, 0.0696], ["C", 0.5, 0.1667, 0.0696], ["C", 0.6667, 0.5, 0.0696], ["C", 0.8333, 0.8333, 0.0696], ["C", 0.6667, 1.0, 0.0696], ["C", 0.8333, 0.3333, 0.0696], ["C", 0.0, 0.6667, 0.0696], ["C", 0.0, 0.1667, 0.0696], ["Si", 0.1667, 0.5, 0.1115], ["Si", 0.3333, 0.8333, 0.1115], ["Si", 0.1667, 1.0, 0.1115], ["Si", 0.3333, 0.3333, 0.1115], ["Si", 0.5, 0.6667, 0.1115], ["Si", 0.5, 0.1667, 0.1115], ["Si", 0.6667, 0.5, 0.1115], ["Si", 0.8333, 0.8333, 0.1115], ["Si", 0.6667, 1.0, 0.1115], ["Si", 0.8333, 0.3333, 0.1115], ["Si", 0.0, 0.6667, 0.1115], ["Si", 0.0, 0.1667, 0.1115], ["C", 0.1667, 0.6667, 0.1255], ["C", 0.3333, 0.0, 0.1255], ["C", 0.1667, 0.1667, 0.1255], ["C", 0.3333, 0.5, 0.1255], ["C", 0.5, 0.8333, 0.1255], ["C", 0.5, 0.3333, 0.1255], ["C", 0.6667, 0.6667, 0.1255], ["C", 0.8333, 0.0, 0.1255], ["C", 0.6667, 0.1667, 0.1255], ["C", 0.8333, 0.5, 0.1255], ["C", 0.0, 0.8333, 0.1255], ["C", 0.0, 0.3333, 0.1255], ["Si", 0.1667, 0.6667, 0.1673], ["Si", 0.3333, 0.0, 0.1673], ["Si", 0.1667, 0.1667, 0.1673], ["Si", 0.3333, 0.5, 0.1673], ["Si", 0.5, 0.8333, 0.1673], ["Si", 0.5, 0.3333, 0.1673], ["Si", 0.6667, 0.6667, 0.1673], ["Si", 0.8333, 0.0, 0.1673], ["Si", 0.6667, 0.1667, 0.1673], ["Si", 0.8333, 0.5, 0.1673], ["Si", 0.0, 0.8333, 0.1673], ["Si", 0.0, 0.3333, 0.1673], ["C", 1.0, 0.5, 0.1811], ["C", 0.1667, 0.8333, 0.1811], ["C", 0.0, 0.0, 0.1811], ["C", 0.1667, 0.3333, 0.1811], ["C", 0.3333, 0.6667, 0.1811], ["C", 0.3333, 0.1667, 0.1811], ["C", 0.5, 0.5, 0.1811], ["C", 0.6667, 0.8333, 0.1811], ["C", 0.5, 1.0, 0.1811], ["C", 0.6667, 0.3333, 0.1811], ["C", 0.8333, 0.6667, 0.1811], ["C", 0.8333, 0.1667, 0.1811], ["Si", 1.0, 0.5, 0.2231], ["Si", 0.1667, 0.8333, 0.2231], ["Si", 0.0, 0.0, 0.2231], ["Si", 0.1667, 0.3333, 0.2231], ["Si", 0.3333, 0.6667, 0.2231], ["Si", 0.3333, 0.1667, 0.2231], ["Si", 0.5, 0.5, 0.2231], ["Si", 0.6667, 0.8333, 0.2231], ["Si", 0.5, 1.0, 0.2231], ["Si", 0.6667, 0.3333, 0.2231], ["Si", 0.8333, 0.6667, 0.2231], ["Si", 0.8333, 0.1667, 0.2231], ["C", 0.1667, 0.6667, 0.237], ["C", 0.3333, 0.0, 0.237], ["C", 0.1667, 0.1667, 0.237], ["C", 0.3333, 0.5, 0.237], ["C", 0.5, 0.8333, 0.237], ["C", 0.5, 0.3333, 0.237], ["C", 0.6667, 0.6667, 0.237], ["C", 0.8333, 0.0, 0.237], ["C", 0.6667, 0.1667, 0.237], ["C", 0.8333, 0.5, 0.237], ["C", 0.0, 0.8333, 0.237], ["C", 0.0, 0.3333, 0.237], ["H", 0.1667, 0.6667, 0.2607], ["H", 0.3333, 0.0, 0.2607], ["H", 0.1667, 0.1667, 0.2607], ["H", 0.3333, 0.5, 0.2607], ["H", 0.5, 0.8333, 0.2607], ["H", 0.5, 0.3333, 0.2607], ["H", 0.6667, 0.6667, 0.2607], ["H", 0.8333, 0.0, 0.2607], ["H", 0.6667, 0.1667, 0.2607], ["H", 0.8333, 0.5, 0.2607], ["H", 0.0, 0.8333, 0.2607], ["H", 0.0, 0.3333, 0.2607], ["O", 0.8424, 0.183, 0.6432], ["La", 0.2104, 0.1889, 0.8709], ["O", 0.3636, 0.4478, 0.7429], ["Ga", 0.9882, 0.7912, 0.6671], ["O", 0.166, 0.4934, 0.9168], ["O", 0.6442, 0.013, 0.9157], ["La", 0.1282, 0.9126, 0.7414], ["Ga", 0.1792, 0.1813, 0.9416], ["O", 0.5745, 0.094, 0.6961], ["Ga", 0.5108, 0.79, 0.6689], ["La", 0.1231, 0.7988, 0.8568], ["O", 0.6644, 0.8495, 0.9619], ["Ga", 0.336, 0.5168, 0.9376], ["Ga", 0.5757, 0.5202, 0.6779], ["O", 0.3493, 0.677, 0.9631], ["O", 0.8924, 0.3471, 0.8068], ["O", 0.03, 0.191, 0.917], ["Ga", 0.4985, 0.848, 0.9399], ["La", 0.4911, 0.3321, 0.7647], ["Ga", 0.4423, 0.1118, 0.8289], ["O", 0.3383, 0.1528, 0.6439], ["O", 0.9084, 0.67, 0.7527], ["O", 0.567, 0.2151, 0.9098], ["Ga", 0.3074, 0.5564, 0.8293], ["O", 0.0145, 0.9469, 0.8616], ["Ga", 0.7374, 0.9321, 0.7779], ["O", 0.7716, 0.0752, 0.808], ["O", 0.7626, 0.3827, 0.7532], ["O", 0.6572, 0.8236, 0.6439], ["La", 0.8391, 0.9639, 0.919], ["O", 0.3484, 0.7864, 0.6914], ["Ga", 0.9443, 0.339, 0.6686], ["O", 0.3306, 0.0505, 0.8677], ["Ga", 0.2986, 0.4859, 0.6603], ["O", 0.8318, 0.6499, 0.9618], ["O", 0.8334, 0.67, 0.6444], ["O", 0.0575, 0.1309, 0.8144], ["O", 0.2706, 0.0138, 0.6968], ["O", 0.0108, 0.5433, 0.861], ["O", 0.2604, 0.814, 0.7578], ["O", 0.4706, 0.567, 0.8455], ["O", 0.5076, 0.332, 0.6945], ["O", 0.1755, 0.2191, 0.6984], ["O", 0.6529, 0.5161, 0.8], ["O", 0.4877, 0.68, 0.9152], ["La", 0.783, 0.3449, 0.8697], ["Ga", 0.7359, 0.2184, 0.7797], ["Ga", 0.476, 0.0409, 0.8905], ["O", 0.905, 0.1714, 0.6965], ["La", 0.0309, 0.5484, 0.7768], ["O", 0.4816, 0.5057, 0.9638], ["Ga", 0.1602, 0.6295, 0.6979], ["O", 0.8403, 0.1829, 0.9633], ["Ga", 0.3427, 0.9388, 0.6701], ["O", 0.3285, 0.1789, 0.9636], ["O", 0.0095, 0.4976, 0.6433], ["O", 0.1548, 0.3886, 0.8464], ["O", 0.3333, 0.3552, 0.9153], ["O", 0.9856, 0.7741, 0.8086], ["O", 0.3434, 0.659, 0.6416], ["O", 0.6576, 0.3365, 0.6429], ["Ga", 0.0033, 0.3363, 0.9372], ["Ga", 0.6807, 0.182, 0.9398], ["O", 0.7304, 0.0809, 0.7526], ["O", 0.0074, 0.9939, 0.6451], ["Ga", 0.9977, 0.0837, 0.6796], ["O", 0.9467, 0.8981, 0.6977], ["O", 0.3159, 0.6774, 0.8623], ["O", 0.477, 0.4805, 0.6423], ["O", 0.2501, 0.1421, 0.7645], ["Ga", 0.3656, 0.8401, 0.7912], ["O", 0.4187, 0.2779, 0.8301], ["Ga", 0.6388, 0.2689, 0.6797], ["O", 0.4529, 0.5963, 0.6881], ["Ga", 0.7984, 0.6938, 0.7849], ["O", 0.6484, 0.869, 0.7045], ["O", 0.659, 0.4765, 0.8723], ["O", 0.1713, 0.043, 0.9144], ["La", 0.5764, 0.4254, 0.9259], ["O", 0.6842, 0.7381, 0.7545], ["O", 0.3124, 0.9198, 0.8195], ["Ga", 0.0838, 0.1492, 0.7726], ["O", 0.516, 0.009, 0.9642], ["O", 0.7698, 0.8263, 0.8088], ["O", 0.8265, 0.3868, 0.6939], ["O", 0.6633, 0.3231, 0.9641], ["O", 0.0085, 0.0193, 0.9632], ["Ga", 0.1463, 0.5133, 0.878], ["O", 0.0244, 0.6865, 0.6986], ["Ga", 0.2073, 0.9047, 0.9271], ["Ga", 0.9886, 0.6428, 0.9458], ["O", 0.2639, 0.626, 0.7978], ["O", 0.8781, 0.1734, 0.8615], ["O", 0.4821, 0.9631, 0.6435], ["O", 0.6734, 0.8624, 0.8689], ["O", 0.7272, 0.6087, 0.7037], ["O", 0.1409, 0.4491, 0.6868], ["O", 0.1685, 0.3456, 0.964], ["Ga", 0.7185, 0.0703, 0.7123], ["O", 0.5534, 0.1742, 0.793], ["O", 0.063, 0.2985, 0.76], ["O", 0.9324, 0.9725, 0.76], ["O", 0.85, 0.3379, 0.9173], ["O", 0.1533, 0.8162, 0.9642], ["Ga", 0.1762, 0.3744, 0.7268], ["O", 0.3588, 0.8812, 0.9138], ["O", 0.1678, 0.3215, 0.6414], ["O", 0.1642, 0.5548, 0.735], ["O", 0.581, 0.0863, 0.854], ["O", 0.5306, 0.8384, 0.7834], ["O", 0.0054, 0.4978, 0.9644], ["Ga", 0.3194, 0.1942, 0.6824], ["Ga", 0.7713, 0.7957, 0.7182], ["Ga", 0.4983, 0.7057, 0.8753], ["O", 0.1635, 0.8356, 0.6454], ["Ga", 0.7082, 0.0164, 0.8465], ["O", 0.0472, 0.734, 0.9106], ["Ga", 0.9529, 0.9241, 0.8235], ["Ga", 0.5693, 0.4675, 0.8373], ["La", 0.4319, 0.6915, 0.7415], ["Ga", 0.9683, 0.241, 0.8252], ["Ga", 0.8368, 0.5279, 0.7211]]}, "definitions": "The barrier for holes is the channel's valence edge less the insulator's, and that for electrons is the insulator's conduction edge less the channel's. By our own rule, the glass's valence edge passes over one filled level for every 20 anions, which in oxides usually puts it 0.2 to 0.7 eV under the highest, and with nitrogen can put it further. Its conduction edge passes over up to as many empty levels that are spread over fewer than ten atoms.", "run_times": ["r²SCAN and HSE06 on the channel's crystal (8 atoms): 8 s on 16 vCPUs (Intel Xeon).", "melt, quench and vibrations of the glass with PET-MAD, 6 runs (115 atoms): 2,805 to 3,115 s each on 4 vCPUs (AMD EPYC).", "r²SCAN relaxation of the glass in the DFT code, 6 runs (115 atoms): 160 to 260 s each on 16 vCPUs (AMD EPYC, Intel Xeon).", "levels of the glass in the DFT code, once with HSE06 and twice with dielectric-dependent PBE0, 6 runs (115 atoms): 448 to 508 s each on 16 vCPUs (AMD EPYC).", "melt and quench of the insulator on the channel with PET-MAD, 10 runs (290 atoms): 1,436 to 1,788 s each on 16 vCPUs (AMD EPYC).", "r²SCAN relaxation of the stack in the DFT code, 10 runs (386 atoms): 267 to 905 s each on 16 vCPUs (AMD EPYC, Intel Xeon)."]}